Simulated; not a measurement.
{"fragment": "cyclo[C(CH2CH3)(SiI2)CHCHCHCH]", "formula": "SiC7H9I2", "face": "CoSi₂(111)", "about": "Part of a network of reactions for the thermal atomic layer deposition of CoSi2 on itself. The slab was cut from the crystal at rev-vdW-DF2's lattice (a = 5.349 Å), and is 10.7 Å thick, with its lowest 50% of atoms held and Si outermost. In rev-vdW-DF2 it had the lowest surface energy of 18 endings of 9 low-index faces that aren't polar, each in its smallest cell, at chemical potentials midway between those of the film's equilibria with its two neighbouring solids. In rev-vdW-DF2's tests of this slab with Cl, CO and an adatom, a finer k-mesh than the energies' moved an energy of adsorption by up to 0.02 eV (1.6%), a wider cell (where the site was the same) by 0.01 eV (1.2%), and more held layers by 0.09 eV (7.5%), where the percentages are of those energies' mean size.", "method": "Plane-wave PAW DFT. rev-vdW-DF2 made the structures and vibrations, from starts that learned potentials proposed, and r²SCAN+rVV10, optB88-vdW and RPBE are single points on those structures. optB88-vdW is close kin to rev-vdW-DF2, so their agreement shows little, and RPBE has no dispersion, so it binds large fragments too weakly. A star marks what is adsorbed. Each fragment is alone in its cell on a clean face, where a film that grows is crowded and rough. Energies are electronic, with no zero-point energy unless they say so. The slab is Co48Si96, with its lowest 72 atoms held, in a cell of 1.49 nm² by 30 Å, with a dipole correction. Its k-mesh is 2×2 shifted for structures and 3×3 shifted for energies, which are extrapolated from a Gaussian smearing of 0.2 eV. Each energy had a search for lower electronic states. rev-vdW-DF2's also tested for a magnet, and the other methods have spin only where it found one. Free molecules and solids were relaxed in rev-vdW-DF2 too, in cells and meshes of their own, and each method has one cutoff for them and the slab. Atoms count as bonded within 1.22 times the sum of their covalent radii plus 0.1 Å, and hollows of different stacking aren't told apart. Wavenumbers are with the slab held still, so by the reduced mass the stretch of a bond to one of its atoms is too low, by up to about half where that atom is much the lighter.", "search": "The learned potential PET-MAD relaxed 112 starts, which were made by docking it at random sites. It then tried 96 changes to the lowest. Another learned potential relaxed 144 more starts. DFT relaxed 4 of the proposed structures.", "known_errors": ["Against 9 binding energies of H, O and small molecules on Ru, Rh and Ir, derived from measurements, the mean absolute error was 0.33 eV (29% of the mean size) in rev-vdW-DF2, 0.49 (43%) in r²SCAN+rVV10, 0.33 (29%) in optB88-vdW and 0.29 (25%) in RPBE. In rev-vdW-DF2, all of them were too strong. RPBE's error is mostly that of NH₃ and two alkanes, which it binds too weakly or not at all. In rev-vdW-DF2, 7 differences between them of over 0.2 eV (0.61 on average) were 25% off, and 100% had the right sign. So rev-vdW-DF2 missed our pass mark (0.2 eV and 25%, with differences under 50% off and 85% right in sign). Trends between faces are barely tested. No measured case had a halogen, a precursor or a large ligand, or was on Mo or a compound.", "A random 75 early fragments were searched again, about three times as hard and from another seed. In rev-vdW-DF2 that found a state over 0.1 eV lower (3% of a mean formation energy) in 6 of them, by at most 0.8 eV. The larger ones among them had had about 50 to 65 starts on PET-MAD, where later ones have 112."], "first_starts_that_became_something_else_on_PET-MAD": {"cyclo[C(CH2CH3)(SiI)CHCHCHCH]* + I*": 17, "[CH3][CH2][C]12[CH][CH][CH][CH]1[Si]2([I])[I]*": 10, "cyclo[C(CH2CH3)CH(SiI2)CHCHCH]*": 7, "cyclo[C(CH2CH3)(Si)CHCHCHCH]* + 2 I*": 4, "others": 10}, "formation_energy_eV": {"reaction": "7 CH4(g) + SiH4(g) + 2 HI(g) → cyclo[C(CH2CH3)(SiI2)CHCHCHCH]* + 12.5 H2(g)", "rev-vdW-DF2": 4.1, "r²SCAN+rVV10": 4.69, "optB88-vdW": 4.16, "RPBE": 7.36, "range": "3.26 eV, 64% of their mean size (0.59 eV without RPBE)", "signs": "agree"}, "in_rev-vdW-DF2": {"bonded": "Si to 1 Co and 3 Si; I to 1 Si; C to 1 Co; C to 1 Si", "bonds_to_the_slab_Å": {"Si9–Co(s)": [2.24], "Si9–Si(s)": [2.83, 2.91, 2.92], "I11–Si(s)": [2.87], "C16–Co(s)": [2.15], "C18–Si(s)": [1.93]}, "own_bonds_Å": {"C1–C5": 1.53, "C5–C8": 1.55, "C8–Si9": 1.96, "Si9–I10": 2.56, "Si9–I11": 2.69, "C8–C12": 1.51, "C12–C14": 1.36, "C14–C16": 1.48, "C8–C18": 1.55, "C16–C18": 1.55}, "bader_charge_e": -0.81, "bader_charges_e": {"C1": 0.03, "C5": 0.05, "C8": -0.56, "Si9": 1.28, "I10": -0.42, "I11": -0.36, "C12": -0.05, "C14": -0.09, "C16": -0.19, "C18": -0.59}, "work_function_eV": {"clean": 5.15, "with_it": 4.61}, "d_band_centre_of_the_bonded_atoms_when_clean_eV": -1.25, "largest_move_of_a_slab_atom_Å": 0.25, "poses_and_their_eV_above_it_on_the_structures_mesh": [["Si to 1 Co and 3 Si; I to 1 Si; C to 1 Co; C to 1 Si", 0.0], ["Si to 1 Co and 3 Si; C to 1 Si (×2); C to 1 Co and 1 Si (×2)", 0.06]], "structure_Å": "C1 0.00 0.00 4.99; H2 0.23 0.94 4.47; H3 -0.40 0.26 5.98; H4 0.94 -0.55 5.13; C5 -1.03 -0.83 4.21; H6 -1.24 -1.76 4.76; H7 -1.97 -0.27 4.15; C8 -0.58 -1.19 2.77; Si9 -1.88 -2.28 1.81; I10 -1.85 -4.51 3.06; I11 -4.24 -1.43 2.77; C12 0.76 -1.87 2.78; H13 0.93 -2.83 3.27; C14 1.73 -1.11 2.22; H15 2.80 -1.29 2.31; C16 1.19 0.12 1.59; H17 1.64 1.04 2.01; C18 -0.33 0.05 1.87; H19 -0.76 0.98 2.29; Co(s) -1.92 -2.18 -0.43; Si(s) -4.18 -2.16 0.00; Si(s) -0.78 -4.13 -0.03; Si(s) -0.88 -0.19 0.04; Co(s) 1.40 -0.23 -0.52"}, "doubts": ["Some of these results are doubtful; see the notes after them."], "notes_on_the_results": {"doubts": ["In DFT 2 of its 4 starts didn't stay whole, and the lowest of those became cyclo[C(CH2CH3)(SiI)CHCHCHCH]* + I*, so this minimum may be a high and short-lived one, whose energy is no guide to how strongly the face binds it."]}, "run_times": ["a search for a fragment's poses with the learned potential PET-MAD (163 atoms): 1,543 s on 16 vCPUs (AMD EPYC).", "relaxations with a learned potential, and not DFT (163 atoms): 28 s on one shared H100.", "rev-vdW-DF2 relaxation of a slab, 5 runs (144 to 163 atoms): 66 to 882 s each on 16 vCPUs (AMD EPYC, Intel Xeon).", "rev-vdW-DF2 single point on a slab, with a search for lower electronic states, 3 runs (144 to 163 atoms): 41 to 716 s each on 16 vCPUs (AMD EPYC).", "r²SCAN+rVV10 single point on a slab, with a search for lower electronic states, 2 runs (144 to 163 atoms): 256 to 1,403 s each on 16 vCPUs (AMD EPYC, Intel Xeon).", "optB88-vdW single point on a slab, with a search for lower electronic states, 2 runs (144 to 163 atoms): 76 to 135 s each on 16 vCPUs (AMD EPYC, Intel Xeon).", "RPBE single point on a slab, with a search for lower electronic states, 2 runs (144 to 163 atoms): 65 to 104 s each on 16 vCPUs (AMD EPYC).", "a run of the DFT code that needed more memory (163 atoms): 634 s on 16 vCPUs (AMD EPYC).", "rev-vdW-DF2 single point on a slab, with a search for lower electronic states (163 atoms): 309 s on 32 vCPUs (AMD EPYC).", "rev-vdW-DF2 force constants of an adsorbate by finite differences in the DFT code, 4 runs (163 atoms): 662 to 1,860 s each on 16 vCPUs (AMD EPYC, Intel Xeon)."]}